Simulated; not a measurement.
{"formula": "Sr3Fe2TeO9", "space_group": "P-3m1", "property": "electronic permittivity and Born charges", "method": {"name": "HSE06 perturbation theory, with the ions held, on the structure from r²SCAN+U (U = 2.5 eV on Fe), in its magnetic order", "program": "dft", "known_error": "In our tests of HSE06 on 15 magnetic insulators, beside four in which it gave no value or didn't finish, the electronic permittivity was typically 6% from the measured one, and no crystal's mean error was much over 10%, except in two compounds of Eu, whose values were 20 and 51% too high."}, "notes": ["The indices and the reflectance, at normal incidence, hold well below the gap and above the vibrations, and the polarisability is by Clausius and Mossotti's relation. A single permittivity is a mean over directions, and the single index and the reflectance follow from the mean electronic permittivity. The principal indices are listed lowest first, and the birefringence is their spread.", "Tensors have x along a and y in the plane of a and b, and a Born tensor is that of the atom at its site's listed position, with a row for each direction of the field. An element's sites are numbered in the structure's order.", "The structure's stability wasn't tested in HSE06.", "The values leave out spin–orbit coupling.", "The remaining notes are on the crystal's structure and ground state.", "In our tests on oxides, the gap in r²SCAN with a U missed measured ones by 0.5 eV on average, and was about as often too wide as too narrow.", "r²SCAN+U can choose the wrong magnetic order, or give one to a crystal that really has none."], "values": {"electronic_permittivity": 4.38, "refractive_index": 2.09, "principal_refractive_indices": [2.061, 2.11, 2.11], "birefringence": 0.049, "reflectance_below_the_gap": 0.125, "electronic_polarisability_Å3_per_formula_unit": 23.5, "electronic_permittivity_tensor": [[4.45, 0, 0], [0, 4.45, 0], [0, 0, 4.25]], "born_charges_e": [{"site": "Sr1", "mean": 2.54, "tensor": [[2.52, 0, 0], [0, 2.52, 0], [0, 0, 2.57]]}, {"site": "Sr2", "mean": 2.56, "tensor": [[2.57, 0, 0], [0, 2.57, 0], [0, 0, 2.55]]}, {"site": "Fe", "mean": 4.21, "tensor": [[4.39, 0, 0], [0, 4.39, 0], [0, 0, 3.85]]}, {"site": "Te", "mean": 5.43, "tensor": [[5.34, 0, 0], [0, 5.34, 0], [0, 0, 5.62]]}, {"site": "O1", "mean": -2.51, "tensor": [[-1.83, 0, 0], [0, -3.49, -0.96], [0, -0.65, -2.2]]}, {"site": "O2", "mean": -2.33, "tensor": [[-2.56, 0.45, -0.68], [0.45, -2.04, 0.4], [-0.73, 0.42, -2.4]]}]}, "structure": {"cell": {"a": 5.584, "c": 6.874}, "sites": [["Sr", "1a", 0, 0, 0], ["Sr", "2d", "1/3", "2/3", 0.3217], ["Fe", "2d", "1/3", "2/3", 0.8499], ["Te", "1b", 0, 0, 0.5], ["O", "3e", 0.5, 0, 0], ["O", "6i", 0.1622, 0.8378, 0.6605]], "relaxed_in": "r²SCAN+U (U = 2.5 eV on Fe)", "starting_structure": "a calculated one from the Materials Project"}, "ground_state": {"method": "r²SCAN+U", "program": "dft", "energy_above_hull_meV_per_atom": 0, "magnetic_order": "antiferromagnetic"}, "run_times": {"this_property": ["HSE06 single point (15 atoms, 18 k-points, spin-polarised): 26 s on 16 vCPUs (AMD EPYC).", "HSE06 DFPT permittivity and Born charges with their ground state (15 atoms, 18 k-points, further k-points of its own for the field's response, spin-polarised): 3.9 min on 16 vCPUs (AMD EPYC).", "Together these used 69 vCPU-minutes."]}}